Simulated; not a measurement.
{"formula": "BaAl2As2", "space_group": "P2_1/c", "property": "Seebeck coefficient against doping and temperature", "of": {"carriers": "holes"}, "method": {"name": "Boltzmann equation at a constant relaxation time, on r²SCAN's bands with spin–orbit coupling and without rVV10", "program": "The DFT code and BoltzTraP2 26.3.1", "known_error": "In our only tests with gaps over 1 eV in r²SCAN, on three oxides and TiCoSb, whose gaps reach 2.2 eV, it fell short of all 14 measured coefficients, typically by a third. Our checks add no k-points between the lines that a note describes, so a value can occasionally be off by several times what they show, above all where many bands cross near an edge, as in a supercell."}, "notes": ["Each mass is that of one parabolic band with as many holes and the same conductivity or Seebeck coefficient.", "The values without an axis are for grains of all orientations side by side. In so low a symmetry the axes are the conductivity's principal ones, which are found anew at each doping and temperature.", "While one sign of carrier conducts, the coefficient depends on how the relaxation time changes with energy, and not on its length. The second set of values has scattering in proportion to the density of states, which in doped crystals missed measurements by more, nearly always falling short, and sometimes had the wrong sign.", "The highest power factor is sought among the dopings of 10¹⁷ to 10²¹ per cm³ that give the coefficient the carriers' own sign, and leave the Fermi level within 0.5 eV of the gap.", "Doping only moves the Fermi level in the static crystal's bands, which is crude at 10²¹ per cm³. Phonon drag and polarons are left out, and whether the crystal can be so doped or so heated isn't calculated.", "The remaining notes are on the crystal's structure and ground state.", "The gap in r²SCAN+rVV10 is typically 20 to 30% too narrow, by our tests."], "caution": "Some of these results are doubtful; see the notes after them.", "structure": {"cell": {"a": 7.598, "b": 9.882, "c": 7.598, "beta": 115.22}, "sites": [["Ba", "4e", 0.0851, 0.096, 0.2771], ["Al", "4e", 0.4402, 0.7108, 0.8755], ["Al", "4e", 0.4413, 0.0062, 0.7662], ["As", "4e", 0.2315, 0.6827, 0.0545], ["As", "4e", 0.2895, 0.1172, 0.9644]], "relaxed_in": "r²SCAN+rVV10", "starting_structure": "a guess, made by putting other elements into another crystal's structure, and relaxing or resizing it with learned potentials"}, "values": {"net_doping_per_cm3": [1e+18, 1e+19, 1e+20, 1e+21], "seebeck_coefficient_microvolt_per_K": {"300 K": [554, 358, 173, 41], "600 K": [641, 443, 249, 85], "900 K": [675, 494, 298, 119]}, "seebeck_coefficient_with_scattering_by_density_of_states_microvolt_per_K": {"300 K": [493, 297, 123, 3], "600 K": [588, 390, 198, 33], "900 K": [619, 442, 246, 69]}, "seebeck_coefficient_by_axis_microvolt_per_K": {"best conducting": {"300 K": [556, 359, 174, 35], "600 K": [635, 437, 242, 75], "900 K": [662, 482, 286, 110]}, "second": {"300 K": [547, 351, 167, 47], "600 K": [641, 443, 250, 99], "900 K": [685, 502, 307, 135]}, "third": {"300 K": [null, null, 180, 44], "600 K": [652, 454, 259, 80], "900 K": [683, 500, 303, 111]}}, "conductivity_over_relaxation_time_1e18_per_ohm_m_s": {"300 K": [0.037, 0.37, 3.3, 20], "600 K": [0.027, 0.27, 2.6, 18], "900 K": [0.021, 0.21, 2.0, 15]}, "conductivity_over_relaxation_time_by_axis_1e18_per_ohm_m_s": {"best conducting": {"300 K": [0.047, 0.46, 4.2, 24], "600 K": [0.034, 0.34, 3.2, 21], "900 K": [0.026, 0.25, 2.4, 17]}, "second": {"300 K": [0.039, 0.38, 3.4, 19], "600 K": [0.028, 0.28, 2.6, 19], "900 K": [0.022, 0.22, 2.1, 17]}, "third": {"300 K": [null, null, 2.3, 16], "600 K": [0.02, 0.2, 1.9, 14], "900 K": [0.016, 0.16, 1.6, 12]}}, "undoped_seebeck_coefficient_microvolt_per_K": {"600 K": -236, "900 K": -167}, "undoped_seebeck_coefficient_with_scattering_by_density_of_states_microvolt_per_K": {"600 K": -456, "900 K": -256}, "undoped_seebeck_coefficient_by_axis_microvolt_per_K": {"best conducting": {"600 K": -330, "900 K": -224}, "second": {"600 K": null, "900 K": null}, "third": {"600 K": null, "900 K": null}}, "undoped_conductivity_over_relaxation_time_1e18_per_ohm_m_s": {"600 K": 3.8e-05, "900 K": 0.0041}, "undoped_conductivity_over_relaxation_time_by_axis_1e18_per_ohm_m_s": {"best conducting": {"600 K": 5.3e-05, "900 K": 0.0054}, "second": {"600 K": 3.6e-05, "900 K": 0.0041}, "third": {"600 K": 2.6e-05, "900 K": 0.0029}}, "undoped_carriers_of_each_sign_per_cm3": {"600 K": 570000000000000.0, "900 K": 8e+16}, "fermi_level_below_the_valence_band_top_eV": {"300 K": [-0.1, -0.04, 0.03, 0.18], "600 K": [-0.27, -0.15, -0.03, 0.16], "900 K": [-0.46, -0.28, -0.1, 0.13]}, "conductivity_mass_in_electron_masses": {"300 K": [0.76, 0.77, 0.85, 1.4], "600 K": [1.0, 1.0, 1.1, 1.6], "900 K": [1.3, 1.3, 1.4, 1.8]}, "seebeck_mass_in_electron_masses": {"300 K": [1.6, 1.6, 1.6, 1.4], "600 K": [1.6, 1.6, 1.6, 1.5], "900 K": [1.6, 1.6, 1.5, 1.5]}, "highest_power_factor_over_relaxation_time_1e10_W_per_m_K2_s": {"300 K": 10, "600 K": 19, "900 K": 25}, "doping_at_that_power_factor_per_cm3": {"300 K": 1e+20, "600 K": 3e+20, "900 K": 4e+20}, "seebeck_coefficient_at_that_power_factor_microvolt_per_K": {"300 K": 159, "600 K": 173, "900 K": 177}, "gap_of_these_bands_eV": 1.29}, "ground_state": {"method": "r²SCAN+rVV10", "program": "dft", "energy_above_hull_meV_per_atom": 13, "magnetic_order": "none"}, "notes_on_the_results": {"notes": ["The undoped crystal's own electrons and holes change the coefficient by 10 μV/K or more up to 10¹⁸ per cm³ at 900 K, and the second set's often at heavier doping and lower temperature too. Those values hang on the gap, and on giving electrons and holes the same relaxation time. r²SCAN usually makes a gap too narrow. HSE06 gives these bands a gap of 1.51 eV.", "The bands have a gap of 1.29 eV, against a gap of 1.30 eV without spin–orbit coupling.", "Within 0.3 eV of their top, the valence bands have maxima at a point near k = (0.15, 0.28, −0.15) (4 valleys). Here k is in the reciprocal axes of the conventional cell. Valleys with a barrier of under 15 meV between them count as one. Where two bands cross, the interpolation can make the crossing look like a valley.", "The sums count the calculated bands' states within 1.2 eV of the band edges, with BoltzTraP2's limit on the Fermi function's argument (fd._FD_XMAX) set to 60. For the second set, our script finds the mean squared velocity at each energy in bins of 0.005 meV, on up to eight randomly shifted k-meshes.", "BoltzTraP2 interpolated the bands from 856 k-points that symmetry leaves distinct, and misses further points near the edges by about 1 meV. The crystal's lattice planes lie up to 9.9 Å apart, so each k-point near a band edge was put on a line of 12 across the zone, at right angles to those planes. As a check, the sums were repeated with lines of half as many, and with a Fourier series that is smoother from one line to the next, each time with other random shifts. That changes the given tables of Seebeck coefficients and conductivities by 5% or less, with a coefficient's size taken as at least 86 μV/K and at most 500. Any that it changes by over 5%, or doesn't give, is null, as is an axis's coefficient wherever its conductivity is. So is any mass or power factor that rests on one, or itself changes by over 10%, or whose best doping isn't settled.", "The undoped values hang on the gap, and the coefficient above all on the assumption that electrons and holes have the same relaxation time. At 600 and 900 K they hold only for a perfect crystal, since a real one's defects can outnumber so few carriers. At 300 K so few carriers cross the gap that they aren't given."]}, "run_times": {"this_property": ["r²SCAN single point (20 atoms, 3×3×3 k-mesh): 14 s on 4 vCPUs (AMD EPYC).", "r²SCAN single point (20 atoms, 90 k-points): 13 s on 16 vCPUs (AMD EPYC).", "r²SCAN single point with band energies, 2 runs (20 atoms, 3×3×3 k-mesh): 15 s (bands at 72 k-points) and 19 s (bands at 56 k-points) on 16 vCPUs (AMD EPYC).", "r²SCAN single point with band energies (20 atoms, 3×3×3 k-mesh, bands at 10 k-points): 20 s on 4 vCPUs (AMD EPYC).", "r²SCAN+SOC single point with band energies, 4 runs (20 atoms, 3×3×3 k-mesh): from 74 s (bands at 32 k-points) to 3.0 min (bands at 164 k-points) on 16 vCPUs (Intel Xeon), summing to 8.6 min.", "r²SCAN+SOC single point with band energies, 3 runs (20 atoms, 3×3×3 k-mesh, bands at 147 k-points): 2.4 to 16 min each on 16 vCPUs (Intel Xeon), summing to 22 min.", "BoltzTraP2, band interpolation and Boltzmann transport, 3 runs (20 atoms, 14 bands): from 10 s (711 irreducible k-points) to 13 s (856 irreducible k-points) on 4 vCPUs (AMD EPYC), summing to 33 s.", "BoltzTraP2, band interpolation and search for valleys (20 atoms, 14 bands, 421 irreducible k-points): 3 s on 4 vCPUs (AMD EPYC).", "Together these used 8.3 vCPU-hours."]}}